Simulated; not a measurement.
{"formula": "Ag4In2Ga", "space_group": "P3m1", "property": "relaxed structure and formation energy", "method": {"name": "r²SCAN", "program": "dft", "known_error": "On alloys and other crystals with few anions or none in our tests, it missed measured formation enthalpies by 0.05 eV per atom and volumes by 1.5% on average. Its competing phases and elements may have used any of our builds. Put on one zero, their energies agreed within 0.13 meV per atom in nine of ten, but about one magnetic run in fifty ended in another state."}, "notes": ["A learned potential took the relaxation's first steps, and DFT finished it. No distortion of lower symmetry was looked for, except any that an order of spins or orbitals brings, so the crystal may be unstable against one.", "The hull is built from a list of measured and predicted phases of these elements, in the same method. Most of those were relaxed by a learned potential and then loosely by DFT, which in a few left the potential's cell as it was.", "In our tests the cohesive energies of 22 transition metals missed by 0.4 eV per atom on average, and a compound carries its elements' errors in proportion.", "The states at the Fermi level are averaged over about 0.1 eV.", "A label such as Ag1 counts that element's sites, in the structure's order.", "The formation energy is relative to fcc Ag, tetragonal In and α-Ga.", "Our list of phases has no other structure of this formula, so none was compared."], "values": {"formation_energy_eV_per_atom": 0.034, "energy_above_hull_meV_per_atom": 82, "cohesive_energy_eV_per_atom": 2.7, "band_gap_eV": 0.0, "states_at_fermi_level_per_eV_per_atom": 0.31, "unenhanced_sommerfeld_coefficient_mJ_per_K2_per_mol_of_atoms": 0.73, "density_g_per_cm3": 9.08, "volume_Å3_per_atom": 19.09, "magnetic_order": "none", "dimensions_of_bonding": 3, "is_polar": true, "nearest_neighbours_Å": {"Ag–Ga": 2.74, "Ag–Ag": 2.88, "Ag–In": 2.97}, "neighbours": {"Ag1": "3 Ga at 2.76 Å, 3 In at 3.00 Å and 6 Ag at 3.11 Å [anticuboctahedron]", "Ag2": "3 Ga at 2.74 Å and 9 Ag (3 at 2.88 and 6 at 3.11 Å) [cuboctahedron]", "Ag3": "9 Ag (3 at 2.88 and 6 at 3.11 Å) and 3 In at 2.97 Å [cuboctahedron]", "Ag4": "6 In (3 at 2.98 and 3 at 2.99 Å) and 6 Ag at 3.11 Å [anticuboctahedron]", "In1 and In2": "6 Ag at 2.97 to 3.00 Å and 6 In at 3.11 Å", "Ga": "6 Ag (3 at 2.74 and 3 at 2.76 Å) and 6 Ga at 3.11 Å [anticuboctahedron]"}, "lowest_mixture_of_other_formulas": [{"formula": "Ag3In", "space_group": "Pmmn", "share_of_atoms": 0.686, "formation_energy_eV_per_atom": -0.054, "structure_is_by_analogy": true}, {"formula": "AgIn2", "space_group": "Fm-3m", "share_of_atoms": 0.171, "formation_energy_eV_per_atom": -0.066, "structure_is_by_analogy": true}, {"formula": "Ga", "share_of_atoms": 0.143}], "energy_above_that_mixture_meV_per_atom": 82}, "structure": {"cell": {"a": 3.111, "c": 15.944}, "sites": [["Ag", "1a", 0, 0, 0], ["Ag", "1a", 0, 0, 0.2607], ["Ag", "1b", "1/3", "2/3", 0.4018], ["Ag", "1b", "1/3", "2/3", 0.6996], ["In", "1c", "2/3", "1/3", 0.5502], ["In", "1c", "2/3", "1/3", 0.8494], ["Ga", "1c", "2/3", "1/3", 0.1311]], "relaxed_in": "r²SCAN", "before_relaxation": {"source": "a calculated one from the Alexandria database", "space_group": "P3m1", "cell": {"a": 3.141, "c": 16.148}, "sites": [["Ag", "1a", 0, 0, 0], ["Ag", "1a", 0, 0, 0.2613], ["Ag", "1b", "1/3", "2/3", 0.4028], ["Ag", "1b", "1/3", "2/3", 0.6999], ["In", "1c", "2/3", "1/3", 0.5506], ["In", "1c", "2/3", "1/3", 0.8499], ["Ga", "1c", "2/3", "1/3", 0.1314]]}}, "notes_on_the_results": {"notes": ["The AgIn₂ in the mixture lies 19 meV per atom below a measured form, which is in space group I4/mcm (COD 1509415).", "No lower state came from starting with parallel spins."]}, "run_times": {"relaxation_and_ground_state": ["The learned potential PET-MAD, first guess at the structure, which DFT may not use (7 atoms): 17 s on 4 vCPUs (AMD EPYC).", "r²SCAN single point, 5 runs (7 atoms): from 9 s (288 k-points, light settings) to 21 s (729 k-points) on 4 vCPUs (AMD EPYC), summing to 80 s.", "r²SCAN relaxation (7 atoms, 288 k-points, 5 steps): 22 s on 4 vCPUs (AMD EPYC).", "r²SCAN relaxation (7 atoms, 729 k-points, 5 steps): 13 s on 16 vCPUs (AMD EPYC).", "r²SCAN single point with band energies (7 atoms, 441 k-points, bands at 192 k-points): 35 s on 4 vCPUs (AMD EPYC).", "Together these used 14 vCPU-minutes."]}}